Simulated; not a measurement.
{"material": "amorphous Si₀.₈B₀.₂O₁.₉ on InGaAs₂", "family": "amorphous insulators on silicon, germanium and other cubic channels", "design": {"channel": "InGaAs2", "host": "Si", "guest": "B", "share": 0.2, "nitrogen": 0}, "what": "one periodic stack of amorphous Si₀.₈B₀.₂O₁.₉ and InGaAs₂(001), with two interfaces", "formula": "Ga24In24As40B12O126Si48", "method": "A stack is periodic, with two abrupt interfaces on InGaAs₂(001), and has no native oxide, interlayer, hydrogen or fixed charge. Both of the channel's faces end in Ga and In. The insulator has just enough extra anions to take the electrons of the faces' cut bonds. The channel is an unstrained, ordered cell of eight atoms, and not a random alloy. The insulator was melted and quenched between the faces by the learned potential PET-MAD, with every mass set to 25 u, under restraints that keep the channel whole, its back bonds free of anions, the anions apart and the film unpolarised. Then r²SCAN relaxed it for up to about eight steps at one k-point, with the channel's inner planes held, and lined up the two sides by the potentials at their atoms. The insulator's edges are medians over 6 cells of the glass alone, which PET-MAD quenched and r²SCAN relaxed. They are from PBE0 with 1/ε∞ of exact exchange, in one snapshot of PET-MAD's zero-point and 300 K vibrations. The channel's edges are HSE06's at r²SCAN's lattice, with the valence edge raised as spin–orbit coupling raises r²SCAN's. The code is our DFT code, but for the channel's lattice and spin–orbit shift and the glass's ε∞, which are VASP's.", "check_against_measurements": {"summary": "This method failed its check, against internal photoemission from one group on 12 channels and photoemission from seven groups on silicon. Between channels, a change in the insulator's conduction edge over the channel's valence edge was 0.68 eV off (root mean square), where 0.5 was allowed and predicting no change gives 0.70. A change of insulator was 0.69 eV off for electrons, against 0.64, and 0.87 for holes, against 0.92. Without silica, both were about twice as far off as predicting no change. Against internal photoemission, the conduction edges of insulators other than silica lay 0.5 eV too low on silicon, on average, and 0.5 eV too high on germanium. Barriers for holes were 0.7 eV too high on average, and Al₂O₃'s and HfO₂'s on silicon 0.9 to 2.3 eV too high. Nine of the alloy channels weren't compared, SiGe among them. The channel's gap, which the barrier for electrons subtracts, is unchecked, as are the density, the permittivity and the bonds.", "properties": {}}, "caveats": ["The potential feels no long-range field, and it sets where the ions near the interface end up, and so the interface's dipole. Melting eight pairs again in r²SCAN moved their mean barriers by up to 0.7 eV, and the standard errors leave that out.", "A stack has a gap if r²SCAN gives it over 0.3 eV at its one k-point. The others are averaged in, and the mean is unsound if they are the majority.", "By our own rule, a cell is partly crystallised if its cations' strongest Bragg peak is over half a perfect crystal's. Glassy ones have 0.15 to 0.4 of it, and some lie between.", "The hybrid's gaps of these glasses can miss those of real films by about 2 eV either way. Silica's is 9.9 eV against a measured 8.9 (Afanas'ev and Stesmans, 2000)."], "this_stack": {"electron_barrier_ev": 4.752, "hole_barrier_ev": 4.846, "r2scan_gap_at_one_k_point_ev": 1.452}, "mean_of_all_stacks": {"electron_barrier_ev": 4.721, "hole_barrier_ev": 4.878, "percent_with_a_gap": 90.0}, "partly_crystallised": false, "strongest_bragg_peak_of_the_cations": 0.144, "mean_atom_of_the_channel_faces": {"bonds_to_insulator_anions": 2.125, "bonds_to_insulator_cations": 0.125, "bonds_along_the_face": 0.0, "share_with_under_four_bonds": 0.062}, "largest_force_left_ev_angstrom": 0.128, "quench_ps": 13.8, "structure_from_learned_potential": {"lattice_angstrom": [[11.782, 0.0, 0.0], [0.0, 11.782, 0.0], [0.0, 0.0, 34.622]], "sites_fractional": [["Ga", 0.9681, 0.9761, 0.4293], ["In", 0.2712, 0.2796, 0.4252], ["Ga", 0.0048, 0.4993, 0.4119], ["In", 0.2066, 0.7381, 0.4305], ["Ga", 0.5015, 0.0033, 0.4186], ["In", 0.7763, 0.2729, 0.4322], ["Ga", 0.4951, 0.5058, 0.412], ["In", 0.7558, 0.7371, 0.4268], ["As", 0.1296, 0.3756, 0.3761], ["As", 0.3861, 0.1375, 0.3815], ["As", 0.1017, 0.8757, 0.3847], ["As", 0.3641, 0.6387, 0.383], ["As", 0.6242, 0.3689, 0.3828], ["As", 0.8825, 0.1279, 0.3865], ["As", 0.6178, 0.8645, 0.3835], ["As", 0.8825, 0.6277, 0.3779], ["Ga", 0.0009, 0.2459, 0.3406], ["In", 0.248, 0.0024, 0.3425], ["Ga", 0.9997, 0.7522, 0.3385], ["In", 0.2553, 0.5073, 0.3367], ["Ga", 0.5035, 0.2521, 0.3392], ["In", 0.7482, 0.9998, 0.3422], ["Ga", 0.4984, 0.7509, 0.3407], ["In", 0.7475, 0.4974, 0.3386], ["As", 0.1151, 0.125, 0.2978], ["As", 0.385, 0.375, 0.2978], ["As", 0.1151, 0.625, 0.2978], ["As", 0.385, 0.875, 0.2978], ["As", 0.6151, 0.125, 0.2978], ["As", 0.885, 0.375, 0.2978], ["As", 0.6151, 0.625, 0.2978], ["As", 0.885, 0.875, 0.2978], ["Ga", 0.0, 0.0, 0.2552], ["In", 0.25, 0.25, 0.2552], ["Ga", 0.0, 0.5, 0.2552], ["In", 0.25, 0.75, 0.2552], ["Ga", 0.5, 0.0, 0.2552], ["In", 0.75, 0.25, 0.2552], ["Ga", 0.5, 0.5, 0.2552], ["In", 0.75, 0.75, 0.2552], ["As", 0.1151, 0.375, 0.2127], ["As", 0.385, 0.125, 0.2127], ["As", 0.1151, 0.875, 0.2127], ["As", 0.385, 0.625, 0.2127], ["As", 0.6151, 0.375, 0.2127], ["As", 0.885, 0.125, 0.2127], ["As", 0.6151, 0.875, 0.2127], ["As", 0.885, 0.625, 0.2127], ["Ga", 0.0, 0.25, 0.1701], ["In", 0.25, 0.0, 0.1701], ["Ga", 0.0, 0.75, 0.1701], ["In", 0.25, 0.5, 0.1701], ["Ga", 0.5, 0.25, 0.1701], ["In", 0.75, 0.0, 0.1701], ["Ga", 0.5, 0.75, 0.1701], ["In", 0.75, 0.5, 0.1701], ["As", 0.1151, 0.125, 0.1276], ["As", 0.385, 0.375, 0.1276], ["As", 0.1151, 0.625, 0.1276], ["As", 0.385, 0.875, 0.1276], ["As", 0.6151, 0.125, 0.1276], ["As", 0.885, 0.375, 0.1276], ["As", 0.6151, 0.625, 0.1276], ["As", 0.885, 0.875, 0.1276], ["Ga", 0.9904, 0.0083, 0.0839], ["In", 0.2533, 0.2472, 0.0859], ["Ga", 0.0008, 0.4995, 0.089], ["In", 0.2451, 0.7549, 0.0849], ["Ga", 0.5152, 0.9902, 0.0863], ["In", 0.75, 0.2428, 0.0815], ["Ga", 0.5041, 0.4971, 0.088], ["In", 0.747, 0.7541, 0.0828], ["As", 0.112, 0.3762, 0.0463], ["As", 0.3899, 0.1122, 0.0484], ["As", 0.0966, 0.8735, 0.0435], ["As", 0.4017, 0.6316, 0.0464], ["As", 0.5939, 0.3661, 0.0437], ["As", 0.8799, 0.1178, 0.0337], ["As", 0.6361, 0.8955, 0.038], ["As", 0.8855, 0.6118, 0.0465], ["Ga", 0.9918, 0.2692, 0.9996], ["In", 0.2593, 0.9804, 0.0097], ["Ga", 0.0056, 0.7216, 0.0034], ["In", 0.2366, 0.5288, 0.0158], ["Ga", 0.459, 0.2438, 0.0004], ["In", 0.8108, 0.9664, 0.971], ["Ga", 0.4824, 0.7928, 0.0078], ["In", 0.7394, 0.4875, 0.0075], ["O", 0.5155, 0.5197, 0.8613], ["O", 0.2397, 0.559, 0.5594], ["O", 0.9965, 0.4524, 0.7057], ["O", 0.409, 0.7077, 0.556], ["O", 0.2167, 0.919, 0.8324], ["Si", 0.0708, 0.3299, 0.6177], ["O", 0.7581, 0.4105, 0.6247], ["O", 0.0771, 0.0878, 0.8211], ["O", 0.1967, 0.0631, 0.9556], ["O", 0.675, 0.3032, 0.7828], ["Si", 0.4662, 0.4744, 0.6949], ["O", 0.6056, 0.757, 0.6893], ["O", 0.9263, 0.7079, 0.8766], ["B", 0.8389, 0.3686, 0.6491], ["B", 0.4071, 0.8878, 0.7129], ["Si", 0.5342, 0.1622, 0.6153], ["Si", 0.5217, 0.0762, 0.8445], ["O", 0.857, 0.8636, 0.4534], ["Si", 0.4992, 0.3861, 0.5695], ["Si", 0.969, 0.6537, 0.9171], ["O", 0.358, 0.8574, 0.9897], ["O", 0.0897, 0.4514, 0.4929], ["B", 0.1272, 0.4036, 0.7796], ["B", 0.4312, 0.7177, 0.926], ["O", 0.9434, 0.7299, 0.955], ["Si", 0.4454, 0.808, 0.5858], ["Si", 0.4602, 0.4355, 0.4903], ["O", 0.1049, 0.3025, 0.7814], ["O", 0.0456, 0.6206, 0.5924], ["Si", 0.8181, 0.8423, 0.5776], ["Si", 0.3265, 0.2486, 0.8683], ["O", 0.3353, 0.187, 0.7143], ["Si", 0.1109, 0.6423, 0.7729], ["O", 0.3643, 0.8298, 0.7857], ["O", 0.8722, 0.3708, 0.7593], ["O", 0.5138, 0.7344, 0.9547], ["B", 0.6153, 0.8585, 0.7071], ["O", 0.2233, 0.8325, 0.4792], ["Si", 0.9064, 0.252, 0.8652], ["O", 0.1302, 0.9824, 0.6013], ["O", 0.3732, 0.7771, 0.7207], ["O", 0.1533, 0.5098, 0.7777], ["O", 0.5033, 0.3973, 0.9147], ["O", 0.8539, 0.4629, 0.5519], ["Si", 0.4599, 0.6802, 0.5137], ["O", 0.3211, 0.0496, 0.7785], ["B", 0.318, 0.5439, 0.5881], ["B", 0.4625, 0.4315, 0.8793], ["O", 0.6488, 0.6523, 0.7662], ["O", 0.0924, 0.9973, 0.8897], ["O", 0.1693, 0.4049, 0.638], ["O", 0.4548, 0.0898, 0.5856], ["Si", 0.7557, 0.3968, 0.578], ["Si", 0.7884, 0.0202, 0.7165], ["O", 0.7165, 0.4128, 0.9418], ["O", 0.9838, 0.2242, 0.7122], ["O", 0.2313, 0.2126, 0.8373], ["Si", 0.1906, 0.716, 0.9428], ["Si", 0.0925, 0.969, 0.8436], ["Si", 0.5736, 0.6388, 0.8744], ["O", 0.4409, 0.1744, 0.8627], ["O", 0.9155, 0.7957, 0.6063], ["Si", 0.6333, 0.6336, 0.6713], ["O", 0.6297, 0.4279, 0.5637], ["Si", 0.7195, 0.1223, 0.8945], ["O", 0.5818, 0.1137, 0.8046], ["O", 0.1373, 0.2525, 0.4618], ["B", 0.0873, 0.5643, 0.4857], ["O", 0.0472, 0.3568, 0.5723], ["O", 0.1542, 0.6629, 0.9857], ["O", 0.746, 0.0072, 0.4998], ["O", 0.7788, 0.0577, 0.6712], ["Si", 0.0254, 0.0924, 0.7121], ["Si", 0.951, 0.7486, 0.8326], ["O", 0.8201, 0.2736, 0.5692], ["O", 0.2679, 0.2287, 0.9098], ["Si", 0.024, 0.5842, 0.6976], ["O", 0.5165, 0.5246, 0.7362], ["O", 0.5679, 0.2458, 0.9641], ["O", 0.8945, 0.3136, 0.9068], ["Si", 0.2176, 0.2078, 0.9522], ["O", 0.4167, 0.4858, 0.5833], ["O", 0.1086, 0.646, 0.9133], ["O", 0.4909, 0.1432, 0.6593], ["O", 0.1202, 0.7878, 0.6362], ["Si", 0.0505, 0.0753, 0.6243], ["O", 0.685, 0.6406, 0.9872], ["B", 0.3195, 0.7691, 0.7557], ["O", 0.6096, 0.0822, 0.444], ["Si", 0.9177, 0.3436, 0.7168], ["O", 0.6615, 0.6367, 0.9105], ["O", 0.8361, 0.1334, 0.8683], ["Si", 0.0369, 0.3339, 0.4752], ["Si", 0.6367, 0.1772, 0.768], ["O", 0.9417, 0.3776, 0.4421], ["Si", 0.7258, 0.6416, 0.8045], ["O", 0.0933, 0.2582, 0.9598], ["O", 0.1094, 0.1986, 0.6191], ["O", 0.2236, 0.7075, 0.7606], ["O", 0.4384, 0.969, 0.8373], ["O", 0.449, 0.35, 0.5266], ["O", 0.7426, 0.1113, 0.7482], ["B", 0.1163, 0.1897, 0.8359], ["O", 0.0861, 0.6421, 0.5141], ["O", 0.7765, 0.6117, 0.4695], ["O", 0.467, 0.7177, 0.8887], ["O", 0.5973, 0.4518, 0.4826], ["O", 0.5832, 0.6169, 0.4363], ["Si", 0.6602, 0.7137, 0.9497], ["O", 0.6715, 0.1402, 0.6127], ["O", 0.3225, 0.6877, 0.9348], ["O", 0.3758, 0.9574, 0.4441], ["B", 0.6526, 0.7191, 0.6049], ["O", 0.9078, 0.5306, 0.9222], ["O", 0.9541, 0.6484, 0.6633], ["Si", 0.7857, 0.3769, 0.7951], ["Si", 0.3446, 0.8939, 0.4839], ["O", 0.4054, 0.397, 0.4485], ["O", 0.3702, 0.3801, 0.8631], ["Si", 0.8627, 0.9382, 0.4949], ["Si", 0.6568, 0.1055, 0.4872], ["Si", 0.4702, 0.0209, 0.5454], ["O", 0.7143, 0.7526, 0.5737], ["O", 0.6629, 0.2506, 0.8942], ["O", 0.7179, 0.9015, 0.7189], ["Si", 0.6471, 0.5814, 0.4773], ["O", 0.3103, 0.2579, 0.9823], ["O", 0.089, 0.5993, 0.4469], ["O", 0.9914, 0.8805, 0.833], ["O", 0.7198, 0.8338, 0.9474], ["O", 0.949, 0.3507, 0.6379], ["Si", 0.1355, 0.6501, 0.5579], ["O", 0.4037, 0.5611, 0.4981], ["O", 0.5045, 0.2908, 0.6021], ["Si", 0.1905, 0.857, 0.6028], ["O", 0.9833, 0.9783, 0.9577], ["O", 0.9708, 0.0145, 0.4809], ["Si", 0.2797, 0.0743, 0.7343], ["O", 0.1431, 0.0807, 0.7355], ["O", 0.0171, 0.6501, 0.7388], ["O", 0.3227, 0.9665, 0.7089], ["O", 0.1699, 0.783, 0.5635], ["O", 0.437, 0.7893, 0.4869], ["O", 0.6238, 0.043, 0.8737], ["O", 0.8922, 0.3834, 0.9806], ["O", 0.7586, 0.947, 0.6003], ["O", 0.2932, 0.5836, 0.6244], ["O", 0.7573, 0.5075, 0.8065], ["O", 0.543, 0.1786, 0.7347], ["Si", 0.928, 0.3421, 0.5493], ["O", 0.5166, 0.8998, 0.5609], ["O", 0.7175, 0.2281, 0.4848], ["Si", 0.3329, 0.9446, 0.8088], ["O", 0.1528, 0.5898, 0.6828], ["O", 0.0557, 0.6786, 0.8133], ["O", 0.331, 0.8569, 0.6073], ["O", 0.8382, 0.7218, 0.807], ["O", 0.3299, 0.4747, 0.6907], ["O", 0.4962, 0.3425, 0.6897], ["O", 0.5217, 0.5564, 0.6624], ["O", 0.8737, 0.8683, 0.5354], ["O", 0.5951, 0.6561, 0.5128], ["O", 0.0417, 0.251, 0.8579], ["O", 0.8474, 0.3278, 0.8326], ["O", 0.5549, 0.0942, 0.5187], ["O", 0.1646, 0.8501, 0.941], ["O", 0.8111, 0.3456, 0.6864], ["O", 0.6955, 0.5671, 0.7068], ["Si", 0.0993, 0.9717, 0.9352], ["B", 0.6207, 0.578, 0.7377], ["Si", 0.2365, 0.51, 0.6588], ["O", 0.7472, 0.0886, 0.9375], ["O", 0.7048, 0.6515, 0.6319], ["Si", 0.4643, 0.2124, 0.699], ["Si", 0.7831, 0.0624, 0.6242], ["O", 0.643, 0.6859, 0.8384], ["O", 0.5421, 0.7504, 0.6129], ["O", 0.9227, 0.0112, 0.7275], ["O", 0.0535, 0.0447, 0.6694], ["Si", 0.8572, 0.4099, 0.9358], ["O", 0.5179, 0.9219, 0.7116], ["Si", 0.6114, 0.3235, 0.9293], ["O", 0.3578, 0.9837, 0.5203], ["O", 0.916, 0.0893, 0.6119], ["O", 0.9574, 0.2826, 0.5088], ["Si", 0.0075, 0.7121, 0.6255]]}, "structure_after_r2scan": {"lattice_angstrom": [[11.782, 0.0, 0.0], [0.0, 11.782, 0.0], [0.0, 0.0, 34.622]], "sites_fractional": [["Ga", 0.9696, 0.9784, 0.4294], ["In", 0.2716, 0.2812, 0.426], ["Ga", 0.0059, 0.4998, 0.4118], ["In", 0.2066, 0.7391, 0.4307], ["Ga", 0.5041, 0.0056, 0.4182], ["In", 0.7738, 0.2735, 0.4327], ["Ga", 0.4957, 0.5069, 0.4124], ["In", 0.7586, 0.7393, 0.427], ["As", 0.1304, 0.3753, 0.3761], ["As", 0.3865, 0.1397, 0.3819], ["As", 0.1015, 0.8766, 0.3846], ["As", 0.3651, 0.6405, 0.3838], ["As", 0.6235, 0.3694, 0.3832], ["As", 0.8837, 0.1297, 0.387], ["As", 0.6182, 0.8643, 0.3838], ["As", 0.884, 0.6294, 0.3781], ["Ga", 0.0007, 0.2464, 0.3406], ["In", 0.249, 0.0027, 0.3429], ["Ga", 0.001, 0.7529, 0.3383], ["In", 0.2566, 0.5087, 0.3371], ["Ga", 0.5038, 0.253, 0.339], ["In", 0.7493, 0.0006, 0.3428], ["Ga", 0.4991, 0.751, 0.3407], ["In", 0.748, 0.4982, 0.3391], ["As", 0.1151, 0.125, 0.2978], ["As", 0.385, 0.375, 0.2978], ["As", 0.1151, 0.625, 0.2978], ["As", 0.385, 0.875, 0.2978], ["As", 0.6151, 0.125, 0.2978], ["As", 0.885, 0.375, 0.2978], ["As", 0.6151, 0.625, 0.2978], ["As", 0.885, 0.875, 0.2978], ["Ga", 0.0, 0.0, 0.2552], ["In", 0.25, 0.25, 0.2552], ["Ga", 0.0, 0.5, 0.2552], ["In", 0.25, 0.75, 0.2552], ["Ga", 0.5, 0.0, 0.2552], ["In", 0.75, 0.25, 0.2552], ["Ga", 0.5, 0.5, 0.2552], ["In", 0.75, 0.75, 0.2552], ["As", 0.1151, 0.375, 0.2127], ["As", 0.385, 0.125, 0.2127], ["As", 0.1151, 0.875, 0.2127], ["As", 0.385, 0.625, 0.2127], ["As", 0.6151, 0.375, 0.2127], ["As", 0.885, 0.125, 0.2127], ["As", 0.6151, 0.875, 0.2127], ["As", 0.885, 0.625, 0.2127], ["Ga", 0.0, 0.25, 0.1701], ["In", 0.25, 0.0, 0.1701], ["Ga", 0.0, 0.75, 0.1701], ["In", 0.25, 0.5, 0.1701], ["Ga", 0.5, 0.25, 0.1701], ["In", 0.75, 0.0, 0.1701], ["Ga", 0.5, 0.75, 0.1701], ["In", 0.75, 0.5, 0.1701], ["As", 0.1151, 0.125, 0.1276], ["As", 0.385, 0.375, 0.1276], ["As", 0.1151, 0.625, 0.1276], ["As", 0.385, 0.875, 0.1276], ["As", 0.6151, 0.125, 0.1276], ["As", 0.885, 0.375, 0.1276], ["As", 0.6151, 0.625, 0.1276], ["As", 0.885, 0.875, 0.1276], ["Ga", 0.9916, 0.0067, 0.0835], ["In", 0.254, 0.2458, 0.0862], ["Ga", 0.0025, 0.4979, 0.0885], ["In", 0.2471, 0.7519, 0.0849], ["Ga", 0.5168, 0.9888, 0.0859], ["In", 0.7517, 0.2408, 0.0812], ["Ga", 0.5052, 0.4965, 0.0873], ["In", 0.7483, 0.7521, 0.0828], ["As", 0.113, 0.3726, 0.0458], ["As", 0.389, 0.1096, 0.0486], ["As", 0.098, 0.8697, 0.0434], ["As", 0.4017, 0.6303, 0.0454], ["As", 0.5937, 0.3622, 0.0435], ["As", 0.8806, 0.1144, 0.0331], ["As", 0.6382, 0.8926, 0.0372], ["As", 0.8856, 0.6087, 0.046], ["Ga", 0.9937, 0.2655, 0.9994], ["In", 0.2595, 0.9771, 0.0093], ["Ga", 0.0076, 0.7177, 0.0033], ["In", 0.2415, 0.52, 0.0143], ["Ga", 0.458, 0.2382, 0.0001], ["In", 0.8087, 0.9586, 0.9714], ["Ga", 0.4827, 0.7901, 0.0069], ["In", 0.7421, 0.4816, 0.0072], ["O", 0.5135, 0.5116, 0.861], ["O", 0.2401, 0.5602, 0.5588], ["O", 0.9948, 0.4498, 0.706], ["O", 0.4117, 0.7064, 0.5567], ["O", 0.2155, 0.9096, 0.8323], ["Si", 0.0726, 0.3302, 0.6165], ["O", 0.7628, 0.4155, 0.6247], ["O", 0.0764, 0.0778, 0.8207], ["O", 0.1947, 0.0566, 0.9551], ["O", 0.6747, 0.2912, 0.783], ["Si", 0.4699, 0.4679, 0.6935], ["O", 0.6033, 0.7467, 0.6891], ["O", 0.9294, 0.6999, 0.8769], ["B", 0.8423, 0.3689, 0.6485], ["B", 0.4041, 0.8752, 0.713], ["Si", 0.5357, 0.1616, 0.6147], ["Si", 0.52, 0.0658, 0.8439], ["O", 0.8582, 0.8676, 0.4534], ["Si", 0.5006, 0.3872, 0.57], ["Si", 0.9703, 0.6446, 0.9173], ["O", 0.3657, 0.8639, 0.9873], ["O", 0.083, 0.4536, 0.4938], ["B", 0.1159, 0.3871, 0.7821], ["B", 0.4311, 0.7114, 0.9258], ["O", 0.9435, 0.7201, 0.9552], ["Si", 0.447, 0.8086, 0.5858], ["Si", 0.4643, 0.4353, 0.4906], ["O", 0.092, 0.2863, 0.784], ["O", 0.0467, 0.6212, 0.5923], ["Si", 0.8208, 0.8423, 0.5772], ["Si", 0.3253, 0.2395, 0.8672], ["O", 0.3352, 0.1752, 0.7135], ["Si", 0.1139, 0.6279, 0.7741], ["O", 0.3614, 0.8196, 0.7852], ["O", 0.8678, 0.3676, 0.7586], ["O", 0.5141, 0.7278, 0.9543], ["B", 0.6135, 0.8496, 0.7059], ["O", 0.2196, 0.8396, 0.4781], ["Si", 0.9054, 0.2409, 0.8653], ["O", 0.1311, 0.9825, 0.6011], ["O", 0.3707, 0.7644, 0.7207], ["O", 0.1431, 0.4925, 0.7801], ["O", 0.5019, 0.3887, 0.9143], ["O", 0.8551, 0.4659, 0.5515], ["Si", 0.4597, 0.6805, 0.5138], ["O", 0.3193, 0.0392, 0.778], ["B", 0.3179, 0.5452, 0.5876], ["B", 0.4612, 0.4228, 0.8789], ["O", 0.658, 0.642, 0.7649], ["O", 0.0902, 0.9867, 0.8896], ["O", 0.1729, 0.405, 0.6361], ["O", 0.4565, 0.0912, 0.5845], ["Si", 0.7569, 0.402, 0.578], ["Si", 0.7878, 0.0135, 0.7152], ["O", 0.7157, 0.4048, 0.9412], ["O", 0.9833, 0.2203, 0.7129], ["O", 0.2295, 0.2053, 0.8363], ["Si", 0.1906, 0.7092, 0.9432], ["Si", 0.0913, 0.9595, 0.8434], ["Si", 0.5713, 0.6311, 0.8736], ["O", 0.4389, 0.1647, 0.8613], ["O", 0.9163, 0.7955, 0.6067], ["Si", 0.6369, 0.6267, 0.6695], ["O", 0.6299, 0.4337, 0.5649], ["Si", 0.7167, 0.1133, 0.8944], ["O", 0.5809, 0.1013, 0.8039], ["O", 0.1367, 0.2559, 0.4623], ["B", 0.0862, 0.5658, 0.4857], ["O", 0.0462, 0.3554, 0.5713], ["O", 0.1561, 0.6586, 0.9865], ["O", 0.7492, 0.0099, 0.5009], ["O", 0.7795, 0.0566, 0.6705], ["Si", 0.0245, 0.0882, 0.7117], ["Si", 0.9528, 0.7386, 0.8328], ["O", 0.8183, 0.2772, 0.5693], ["O", 0.267, 0.2192, 0.9087], ["Si", 0.0261, 0.5809, 0.6978], ["O", 0.523, 0.5193, 0.7341], ["O", 0.5681, 0.2396, 0.9642], ["O", 0.8921, 0.3043, 0.9066], ["Si", 0.2165, 0.2006, 0.9512], ["O", 0.4148, 0.4837, 0.5837], ["O", 0.11, 0.6362, 0.9141], ["O", 0.492, 0.1382, 0.6584], ["O", 0.1218, 0.7881, 0.6363], ["Si", 0.0514, 0.076, 0.6236], ["O", 0.6847, 0.6322, 0.9862], ["B", 0.3207, 0.753, 0.7561], ["O", 0.6174, 0.0798, 0.443], ["Si", 0.9166, 0.3399, 0.7164], ["O", 0.6597, 0.6296, 0.9096], ["O", 0.8336, 0.1234, 0.8684], ["Si", 0.0343, 0.3358, 0.475], ["Si", 0.6356, 0.1663, 0.7677], ["O", 0.9406, 0.3786, 0.4416], ["Si", 0.7263, 0.6301, 0.8047], ["O", 0.093, 0.2527, 0.9591], ["O", 0.1109, 0.1989, 0.6185], ["O", 0.2342, 0.6796, 0.763], ["O", 0.437, 0.9583, 0.8368], ["O", 0.4537, 0.3495, 0.5269], ["O", 0.7414, 0.1007, 0.7479], ["B", 0.1147, 0.1801, 0.8356], ["O", 0.0867, 0.6449, 0.5139], ["O", 0.7786, 0.6145, 0.47], ["O", 0.465, 0.7099, 0.8883], ["O", 0.6007, 0.4544, 0.483], ["O", 0.5854, 0.6181, 0.4359], ["Si", 0.6595, 0.7061, 0.9489], ["O", 0.6726, 0.1395, 0.6122], ["O", 0.3228, 0.6829, 0.9356], ["O", 0.3803, 0.9607, 0.4449], ["B", 0.655, 0.7208, 0.6042], ["O", 0.9077, 0.522, 0.9216], ["O", 0.9575, 0.6481, 0.6638], ["Si", 0.7842, 0.3666, 0.7953], ["Si", 0.3427, 0.8961, 0.4837], ["O", 0.409, 0.3969, 0.449], ["O", 0.3692, 0.3709, 0.8626], ["Si", 0.8658, 0.9412, 0.4951], ["Si", 0.6587, 0.1051, 0.4868], ["Si", 0.4697, 0.0207, 0.5446], ["O", 0.7162, 0.7538, 0.5728], ["O", 0.6607, 0.2418, 0.8938], ["O", 0.7169, 0.8949, 0.716], ["Si", 0.6488, 0.5843, 0.4771], ["O", 0.3099, 0.2503, 0.9811], ["O", 0.091, 0.5988, 0.4469], ["O", 0.9905, 0.8711, 0.8323], ["O", 0.7201, 0.8258, 0.9467], ["O", 0.953, 0.3522, 0.6379], ["Si", 0.1358, 0.6513, 0.5576], ["O", 0.406, 0.5599, 0.4987], ["O", 0.5077, 0.2911, 0.6024], ["Si", 0.1921, 0.8574, 0.6029], ["O", 0.9822, 0.9714, 0.9583], ["O", 0.9734, 0.0176, 0.481], ["Si", 0.2784, 0.0635, 0.7338], ["O", 0.1419, 0.0734, 0.735], ["O", 0.0231, 0.6447, 0.7394], ["O", 0.3192, 0.9535, 0.7089], ["O", 0.1715, 0.7836, 0.5636], ["O", 0.4305, 0.7877, 0.4871], ["O", 0.6209, 0.034, 0.8737], ["O", 0.892, 0.3772, 0.9802], ["O", 0.7609, 0.9466, 0.5999], ["O", 0.2931, 0.5872, 0.6237], ["O", 0.7527, 0.4951, 0.8084], ["O", 0.5422, 0.1693, 0.7344], ["Si", 0.9262, 0.3434, 0.5486], ["O", 0.5168, 0.9, 0.5603], ["O", 0.7147, 0.2297, 0.4854], ["Si", 0.3313, 0.9342, 0.8084], ["O", 0.1546, 0.5842, 0.6829], ["O", 0.0593, 0.6698, 0.814], ["O", 0.3326, 0.8573, 0.6074], ["O", 0.8403, 0.7076, 0.8077], ["O", 0.3341, 0.473, 0.6887], ["O", 0.4946, 0.3347, 0.6904], ["O", 0.5286, 0.5453, 0.6601], ["O", 0.8779, 0.8699, 0.5354], ["O", 0.5953, 0.6603, 0.5121], ["O", 0.041, 0.2373, 0.8593], ["O", 0.8504, 0.3157, 0.8315], ["O", 0.5532, 0.0913, 0.5168], ["O", 0.1629, 0.8429, 0.9416], ["O", 0.8124, 0.3402, 0.6853], ["O", 0.7024, 0.5616, 0.7046], ["Si", 0.0976, 0.9643, 0.9353], ["B", 0.6281, 0.5711, 0.7357], ["Si", 0.2393, 0.5095, 0.6576], ["O", 0.7444, 0.0803, 0.9375], ["O", 0.7073, 0.651, 0.6305], ["Si", 0.4639, 0.2039, 0.6986], ["Si", 0.7842, 0.0621, 0.6235], ["O", 0.6397, 0.6772, 0.8371], ["O", 0.5453, 0.7537, 0.6129], ["O", 0.9223, 0.0049, 0.7262], ["O", 0.0534, 0.0448, 0.6686], ["Si", 0.8561, 0.4019, 0.9352], ["O", 0.5149, 0.9104, 0.7117], ["Si", 0.6105, 0.3158, 0.9289], ["O", 0.3554, 0.9836, 0.5207], ["O", 0.9169, 0.0907, 0.6114], ["O", 0.9536, 0.2829, 0.5081], ["Si", 0.0091, 0.7123, 0.6257]]}, "definitions": "The barrier for holes is the channel's valence edge less the insulator's, and that for electrons is the insulator's conduction edge less the channel's. By our own rule, the glass's valence edge passes over one filled level for every 20 anions, which in oxides usually puts it 0.2 to 0.7 eV under the highest, and with nitrogen can put it further. Its conduction edge passes over up to as many empty levels that are spread over fewer than ten atoms.", "run_times": ["r²SCAN and HSE06 on the channel's crystal in our DFT code (8 atoms): 279 s on 16 vCPUs (AMD EPYC).", "melt, quench and vibrations of the glass with PET-MAD, 6 runs (116 atoms): 1,017 to 2,958 s each on 4 vCPUs (AMD EPYC, Intel Xeon).", "r²SCAN relaxation of the glass in our DFT code, 6 runs (116 atoms): 87 to 425 s each on 16 vCPUs (AMD EPYC, Intel Xeon).", "levels of the glass in our DFT code, once with HSE06 and twice with dielectric-dependent PBE0, 6 runs (116 atoms): 215 to 599 s each on 16 vCPUs (AMD EPYC, Intel Xeon).", "melt and quench of the insulator on the channel with PET-MAD, 10 runs (274 atoms): 664 to 2,406 s each on 16 vCPUs (AMD EPYC, Intel Xeon).", "r²SCAN relaxation of the stack in our DFT code, 10 runs (274 atoms): 222 to 612 s each on 16 vCPUs (AMD EPYC, Intel Xeon)."]}